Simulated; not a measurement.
{"material": "amorphous SiO₂/largely crystalline HfO₂ with an oxide layer of 50% Mg and 50% Sc", "family": "dipole layers between amorphous silica and largely crystalline hafnia", "design": {"dopant": "Sc", "codopant": "Mg", "share": 50}, "added_cations_1e14_per_cm2": {"Mg": 3.63, "Sc": 3.63}, "method": "Learned potentials made this structure. NEP89 quenched the two films, and PET-MAD relaxed them, and then, with every mass set to 25 u, melted the middle of the stack at 5000 K, held it at 3200 K for 4.5 ps, cooled it to 1400 K in 9 ps and then to 100 K, and relaxed it. r²SCAN at 500 eV (PAW, Γ point, dipole correction) then relaxed it for up to 12 steps, towards 0.12 eV/Å. Atoms tagged 0 stayed where the potentials put them, and those tagged 2 moved as one body. The undoped stacks' and crystalline oxides' values were calculated beforehand in the DFT code, with the same PAW files. A threshold shift is the vacuum step of a blank, which is the same stack with a layer of HfO₂, less this stack's.", "check_against_measurements": "This method missed its check: for six elements, differences between mean shifts were 0.32 V off, where 0.25 was allowed and predicting no change gives 0.44. That supports a large change's direction, and not its size. The other quantities are unchecked. Measured with Sc alone, in other stacks: −0.05 V for a whole film of its oxide, with fixed charge taken out (Adachi et al., ECS Transactions 11(4), 157, 2007).", "limits": "There is no silicon channel, gate metal or fixed charge, and the layer was put at the interface by hand. The potentials have no explicit long-range electrostatics. PET-MAD's energies favour large dipoles more than r²SCAN's do, so it probably exaggerates differences between layers. The slab's free faces can set its gap. The melt's height is fixed by an assumed volume for each oxide, which the added thickness mostly repeats.", "note": "This is one small glass. Its step scatters from glass to glass by 0.6 to 1.2 V, depending on the layer, so only the mean of many is a prediction. A state's shares are as the DFT code divides it among the atoms, and another division would give other shares.", "zero_of_the_shifts": "The blank only adds HfO₂ to HfO₂, which should shift nothing, yet its vacuum step lies 0.26 ± 0.05 V from that of the stack with no layer, for an unknown cause. So the zero of these shifts is unsure by about that much, and those from the blank were mostly more negative than the measured ones.", "threshold_shift_of_all_cells_V": {"mean": -0.277, "standard_error": 0.072, "cells": 128, "mean_from_the_stack_with_no_layer": -0.012}, "r2SCAN": {"vacuum_step_hafnia_less_silica_eV": -1.454, "slab_gap_eV": 4.226, "highest_filled_state_shares": {"O": 0.94, "Si": 0.04, "Hf": 0.0, "Sc": 0.01, "Mg": 0.01}, "lowest_empty_state_shares": {"O": 0.4, "Si": 0.0, "Hf": 0.6, "Sc": 0.0, "Mg": 0.0}, "threshold_shift_V": -0.091, "largest_force_left_eV_per_angstrom": 0.104, "dopants": {"Mg": {"effective_coordination_number": 4.18, "oxygen_bond_angstrom": 2.019, "share_of_its_oxygens_on_Si": 0.71, "share_of_its_oxygens_on_Hf": 0.29}, "Sc": {"effective_coordination_number": 4.54, "oxygen_bond_angstrom": 2.065, "share_of_its_oxygens_on_Si": 0.57, "share_of_its_oxygens_on_Hf": 0.36}}, "Si_O_Si_bridges": 40, "oxygens_on_one_Si": 16, "O_O_bonds": 0}, "structure_from_the_learned_potentials": {"cell_angstrom": [10.5, 10.5, 29.0], "elements": "O Si Si Si O O O Si O O O O O O O Si O O Si Si O O Si O O Si O O Si O Si O Si O Si O O O Si O O O O O Si Si O O O Si O O O O Si O O Si O O O O O Si O Si O Si Si Si O O O O O Hf O Hf O O Hf Hf Hf Hf Hf O O O Hf O O O O Hf O Hf O O O O O O O O O O O O O Hf O Hf Hf O Hf Hf O O O O Hf Hf O O O Hf O O Hf O Hf Hf Hf O O O Hf O O O O Hf O O O O O O O O Sc O Sc Mg O O Mg O Sc Sc Mg Mg", "tags": "111010100110101011000100100011101000011111101111011010101000010100111010111121111111212121222221221212221222122122211111211122211122221122122121111111111111111111", "positions_angstrom": [[9.215, 9.11, 13.228], [6.869, 8.244, 10.62], [1.171, 5.848, 14.057], [6.634, 8.382, 7.73], [5.286, 3.221, 13.155], [3.826, 2.789, 9.044], [9.914, 0.495, 11.927], [9.465, 2.589, 8.497], [0.504, 2.255, 8.034], [8.158, 5.96, 16.134], [0.138, 8.444, 10.952], [0.215, 10.23, 7.991], [2.19, 7.108, 14.098], [9.564, 5.928, 6.31], [7.678, 2.273, 13.024], [0.152, 10.073, 6.356], [0.253, 3.138, 11.798], [6.963, 4.639, 11.691], [8.408, 1.641, 6.061], [4.251, 2.934, 7.505], [5.741, 6.997, 7.731], [4.282, 0.739, 13.406], [5.97, 5.375, 7.652], [7.142, 5.053, 6.589], [5.879, 6.927, 10.683], [5.689, 0.572, 6.323], [8.088, 7.968, 7.186], [10.138, 7.206, 8.62], [10.449, 1.756, 11.04], [1.587, 5.134, 12.666], [5.966, 5.305, 10.578], [8.391, 1.663, 7.695], [3.412, 3.568, 10.41], [6.766, 9.087, 9.172], [2.854, 0.858, 6.368], [1.548, 0.157, 5.696], [4.211, 0.313, 5.653], [1.186, 1.059, 10.217], [9.865, 7.194, 10.221], [7.119, 4.308, 14.462], [4.47, 4.732, 10.781], [6.606, 9.27, 11.836], [1.96, 4.277, 10.196], [4.683, 4.481, 7.206], [10.45, 9.404, 12.252], [1.886, 8.676, 14.372], [6.88, 6.982, 14.12], [9.25, 2.168, 10.031], [3.076, 2.492, 6.443], [6.836, 3.639, 12.957], [10.327, 5.731, 10.794], [6.43, 4.784, 9.088], [8.321, 7.485, 10.574], [9.149, 4.119, 8.101], [6.76, 5.802, 15.192], [2.651, 0.53, 7.978], [3.28, 9.372, 14.732], [9.586, 7.378, 7.087], [9.504, 0.503, 5.662], [8.792, 3.213, 5.662], [6.974, 1.133, 5.472], [3.289, 2.549, 11.668], [6.045, 9.573, 6.817], [3.956, 2.301, 13.136], [5.433, 1.809, 7.359], [8.686, 4.574, 6.607], [0.703, 8.799, 15.443], [6.894, 9.158, 16.527], [0.861, 4.602, 11.346], [1.196, 0.878, 8.612], [6.842, 0.087, 14.237], [10.424, 8.464, 6.19], [8.464, 2.626, 19.862], [1.308, 1.037, 16.005], [1.488, 2.587, 19.818], [8.502, 6.524, 18.177], [10.193, 1.218, 21.713], [3.142, 3.96, 19.361], [5.019, 10.398, 19.511], [8.57, 5.109, 19.644], [4.956, 1.398, 18.055], [10.24, 3.966, 19.411], [10.181, 9.234, 19.409], [6.696, 9.222, 19.459], [6.693, 4.998, 23.101], [1.456, 5.167, 19.637], [4.945, 8.95, 23.466], [4.877, 2.616, 19.784], [4.945, 7.582, 21.995], [3.08, 5.312, 17.629], [3.189, 3.747, 21.516], [6.693, 6.465, 21.707], [10.197, 3.747, 21.518], [10.193, 4.996, 23.104], [3.191, 1.218, 21.71], [8.481, 1.425, 18.131], [4.94, 3.7, 23.466], [1.446, 8.946, 23.467], [3.126, 2.711, 17.687], [10.192, 6.466, 21.711], [6.767, 10.486, 17.573], [1.445, 3.699, 23.478], [1.442, 0.889, 23.528], [8.443, 0.892, 23.527], [3.272, 0.178, 17.697], [8.44, 6.144, 23.525], [6.7, 3.745, 21.518], [4.944, 0.89, 23.52], [4.787, 5.117, 19.528], [4.944, 2.331, 21.995], [6.701, 8.994, 21.512], [1.434, 1.298, 18.03], [1.442, 7.581, 21.993], [1.442, 6.143, 23.525], [8.444, 7.583, 21.993], [1.452, 6.626, 18.232], [6.795, 7.999, 17.755], [3.162, 7.818, 17.892], [10.215, 2.607, 17.934], [1.476, 7.847, 19.867], [10.193, 10.243, 23.099], [3.258, 9.244, 19.324], [1.469, 10.332, 19.487], [6.743, 2.622, 17.947], [3.195, 6.467, 21.711], [6.696, 10.246, 23.097], [10.195, 8.995, 21.511], [8.407, 10.396, 19.571], [6.688, 4.019, 19.448], [8.398, 7.85, 19.844], [1.442, 2.334, 22.002], [8.445, 2.335, 22.0], [3.192, 10.242, 23.097], [8.448, 3.701, 23.477], [10.137, 0.066, 17.791], [10.26, 5.339, 17.719], [3.192, 4.995, 23.102], [6.697, 1.217, 21.708], [5.085, 1.565, 16.046], [4.945, 6.143, 23.528], [8.447, 8.949, 23.469], [4.857, 6.457, 17.957], [3.192, 8.994, 21.51], [5.001, 7.849, 19.761], [8.586, 1.444, 16.044], [1.353, 4.878, 15.353], [5.557, 8.92, 15.721], [3.091, 2.707, 14.452], [10.098, 6.209, 14.173], [10.231, 7.806, 17.998], [3.269, 0.792, 15.399], [6.701, 5.583, 18.228], [6.898, 1.815, 15.081], [9.89, 5.008, 15.792], [8.389, 8.998, 15.949], [5.365, 5.743, 16.044], [8.736, 7.638, 14.435], [1.372, 9.445, 12.992], [5.338, 9.422, 13.803], [10.043, 10.361, 15.794], [2.968, 3.998, 15.998], [7.899, 0.174, 12.621]]}, "structure_after_r2SCAN": {"cell_angstrom": [10.5, 10.5, 29.0], "elements": "O Si Si Si O O O Si O O O O O O O Si O O Si Si O O Si O O Si O O Si O Si O Si O Si O O O Si O O O O O Si Si O O O Si O O O O Si O O Si O O O O O Si O Si O Si Si Si O O O O O Hf O Hf O O Hf Hf Hf Hf Hf O O O Hf O O O O Hf O Hf O O O O O O O O O O O O O Hf O Hf Hf O Hf Hf O O O O Hf Hf O O O Hf O O Hf O Hf Hf Hf O O O Hf O O O O Hf O O O O O O O O Sc O Sc Mg O O Mg O Sc Sc Mg Mg", "tags": "111010100110101011000100100011101000011111101111011010101000010100111010111121111111212121222221221212221222122122211111211122211122221122122121111111111111111111", "positions_angstrom": [[9.384, 9.114, 13.188], [6.926, 8.24, 10.612], [1.431, 5.89, 13.959], [6.634, 8.382, 7.73], [5.383, 3.296, 13.144], [3.826, 2.789, 9.044], [9.987, 0.534, 11.913], [9.465, 2.589, 8.497], [0.504, 2.255, 8.034], [8.431, 5.919, 16.051], [0.226, 8.506, 10.893], [0.215, 10.23, 7.991], [2.407, 7.17, 13.803], [9.564, 5.928, 6.31], [7.761, 2.249, 12.946], [0.152, 10.073, 6.356], [0.27, 3.187, 11.786], [7.035, 4.642, 11.647], [8.408, 1.641, 6.061], [4.251, 2.934, 7.505], [5.741, 6.997, 7.731], [4.523, 0.756, 13.355], [5.97, 5.375, 7.652], [7.142, 5.053, 6.589], [5.936, 6.93, 10.69], [5.689, 0.572, 6.323], [8.088, 7.968, 7.186], [10.138, 7.206, 8.62], [10.483, 1.804, 11.027], [1.777, 5.042, 12.628], [5.998, 5.308, 10.578], [8.391, 1.663, 7.695], [3.454, 3.571, 10.411], [6.766, 9.087, 9.172], [2.854, 0.858, 6.368], [1.548, 0.157, 5.696], [4.211, 0.313, 5.653], [1.213, 1.094, 10.21], [9.932, 7.235, 10.223], [7.329, 4.3, 14.386], [4.496, 4.752, 10.778], [6.703, 9.27, 11.831], [1.995, 4.254, 10.162], [4.683, 4.481, 7.206], [10.584, 9.463, 12.199], [2.091, 8.704, 14.211], [7.134, 6.988, 14.07], [9.263, 2.179, 10.034], [3.076, 2.492, 6.443], [6.944, 3.634, 12.912], [10.439, 5.803, 10.837], [6.43, 4.784, 9.088], [8.387, 7.508, 10.577], [9.149, 4.119, 8.101], [7.024, 5.793, 15.12], [2.651, 0.53, 7.978], [3.494, 9.356, 14.61], [9.586, 7.378, 7.087], [9.504, 0.503, 5.662], [8.792, 3.213, 5.662], [6.974, 1.133, 5.472], [3.386, 2.541, 11.662], [6.045, 9.573, 6.817], [4.112, 2.297, 13.102], [5.433, 1.809, 7.359], [8.686, 4.574, 6.607], [0.915, 8.72, 15.298], [7.144, 9.06, 16.466], [0.942, 4.624, 11.333], [1.196, 0.878, 8.612], [7.061, 0.053, 14.227], [10.424, 8.464, 6.19], [8.749, 2.467, 19.796], [1.559, 0.918, 15.964], [1.78, 2.418, 19.759], [8.774, 6.376, 18.121], [10.485, 1.049, 21.64], [3.428, 3.799, 19.296], [5.298, 10.237, 19.461], [8.846, 4.955, 19.586], [5.231, 1.245, 18.003], [10.515, 3.814, 19.344], [10.456, 9.066, 19.325], [6.977, 9.076, 19.393], [6.985, 4.828, 23.028], [1.735, 5.0, 19.559], [5.236, 8.78, 23.393], [5.153, 2.448, 19.717], [5.236, 7.412, 21.922], [3.378, 5.159, 17.584], [3.481, 3.578, 21.442], [6.985, 6.296, 21.634], [10.488, 3.577, 21.446], [10.484, 4.826, 23.031], [3.483, 1.048, 21.637], [8.76, 1.28, 18.075], [5.232, 3.531, 23.393], [1.738, 8.777, 23.394], [3.374, 2.564, 17.614], [10.484, 6.296, 21.638], [7.024, 10.373, 17.528], [1.737, 3.53, 23.405], [1.734, 0.719, 23.455], [8.735, 0.723, 23.454], [3.547, 0.035, 17.656], [8.731, 5.975, 23.452], [6.992, 3.575, 21.445], [5.236, 0.721, 23.447], [5.08, 4.95, 19.468], [5.235, 2.162, 21.922], [6.992, 8.825, 21.439], [1.701, 1.14, 17.992], [1.734, 7.411, 21.92], [1.734, 5.973, 23.452], [8.736, 7.414, 21.92], [1.736, 6.46, 18.157], [7.084, 7.881, 17.679], [3.434, 7.669, 17.826], [10.501, 2.446, 17.886], [1.755, 7.672, 19.792], [10.485, 10.074, 23.026], [3.536, 9.088, 19.25], [1.74, 10.156, 19.426], [7.023, 2.488, 17.881], [3.487, 6.297, 21.638], [6.987, 10.077, 23.024], [10.487, 8.826, 21.438], [8.685, 10.238, 19.509], [6.97, 3.875, 19.377], [8.686, 7.69, 19.771], [1.734, 2.164, 21.929], [8.737, 2.166, 21.927], [3.484, 10.073, 23.024], [8.74, 3.531, 23.404], [10.404, -0.086, 17.724], [10.515, 5.175, 17.652], [3.484, 4.826, 23.029], [6.988, 1.048, 21.635], [5.33, 1.49, 16.002], [5.237, 5.973, 23.455], [8.738, 8.78, 23.396], [5.14, 6.32, 17.905], [3.484, 8.825, 21.437], [5.294, 7.685, 19.687], [8.848, 1.362, 15.989], [1.684, 5.033, 15.332], [5.782, 8.865, 15.691], [3.241, 2.646, 14.435], [10.347, 6.196, 14.08], [10.52, 7.652, 17.905], [3.509, 0.748, 15.348], [6.986, 5.427, 18.149], [7.131, 1.774, 15.061], [10.183, 5.034, 15.7], [8.636, 8.944, 15.886], [5.648, 5.726, 15.988], [8.987, 7.622, 14.374], [1.529, 9.563, 12.899], [5.561, 9.391, 13.777], [10.285, 10.302, 15.706], [3.189, 3.926, 15.956], [8.021, 0.174, 12.574]]}, "run_times": ["melt and quench of 2 cells with the learned potential PET-MAD, 64 runs (162 atoms): 2,001 to 4,975 s each on 4 vCPUs (AMD EPYC, Intel Xeon).", "r²SCAN relaxation, 128 runs (162 atoms): 108 to 693 s each on 16 vCPUs (AMD EPYC, Intel Xeon).", "HSE06 single point, 4 runs (162 atoms): 415 to 692 s each on 16 vCPUs (AMD EPYC)."]}